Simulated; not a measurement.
{"formula": "FePd3", "space_group": "Pm-3m", "property": "relaxed structure and ground state", "method": {"name": "rVV10", "program": "VASP 6.6.1", "in_general": "The crystal is relaxed with density functional theory in VASP, a plane-wave PAW code, using rVV10, a nonlocal van der Waals functional, with spin. DFT starts from a learned potential's guess (PET-MAD or PET-OMat) where that lies near the starting structure, and from the starting structure too where the guess goes far. A few collinear magnetic orders are tried wherever a moment survives, and the relaxation keeps the starting symmetry unless such an order lowers it. All this is at 0 K, for perfectly ordered crystals, without zero-point energy, spin–orbit coupling or a Hubbard U. VASP gives the energies, forces and stresses, and our own optimiser moves the atoms and the cell, with the stress corrected for the finite cutoff.", "caveats": ["This functional's exchange is a GGA's, which makes a magnetic insulator's gap far too narrow, or closes it. In our test rev-vdW-DF2 gave NiCl₂ 1.0 eV, where HSE06 gave 4.2."]}, "notes": ["This functional's exchange is a GGA's, which makes a magnetic insulator's gap far too narrow, or closes it. In our test rev-vdW-DF2 gave NiCl₂ 1.0 eV, where HSE06 gave 4.2."], "values": {"volume_Å3_per_atom": 15.04, "density_g_per_cm3": 10.35, "formation_energy_eV_per_atom": -0.069, "band_gap_eV": 0.0, "magnetic_order": "ferromagnetic", "net_spin_moment_μB_per_formula_unit": 4.29, "largest_atomic_spin_moment_μB": 3.3}, "structure": {"cell": {"a": 3.918}, "sites": [["Fe", "1a", 0, 0, 0], ["Pd", "3c", 0, 0.5, 0.5]], "relaxed_in": "rVV10", "starting_structure": "a calculated one from the Materials Project", "before_relaxation": {"space_group": "Pm-3m", "cell": {"a": 3.865}, "sites": [["Fe", "1a", 0, 0, 0], ["Pd", "3c", 0, 0.5, 0.5]]}}, "notes_on_the_results": {"notes": ["Relaxed FePd₃: space group Pm-3m, 4 atoms in the primitive cell, 15.04 Å³ per atom, 10.35 g/cm³", "Neighbours: Fe has 12 Pd at 2.77 Å [cuboctahedron]. Pd has 4 Fe at 2.77 Å and 8 Pd at 2.77 Å [cuboctahedron]. The shortest Fe–Fe distance is 3.92 Å.", "Formation energy: −0.069 eV per atom, from ferromagnetic bcc Fe (space group Im-3m) and fcc Pd (space group Fm-3m, ferromagnetic in rVV10, unlike the real metal).", "Magnetism: ferromagnetic, with a net moment of 4.29 μB per formula unit (μ₀M = 0.830 T). The moments within atomic spheres, whose radii are about 0.4 of each atom's shortest bond and so grow with it, are Fe 3.30, Pd 0.37 μB.", "This is the lowest state found from seven collinear starts. On the structure relaxed from parallel spins, rougher runs with fewer k-points give the states these energies in meV per Fe, by the share of Fe–Fe pairs that are opposed: parallel, 0; 1/3 at 3.92 Å, +34; 1/6 at 3.92 Å, +63; 2/3 at 3.92 Å, +72; all at 3.92 Å, +122. With each relaxed and with the full k-points, the best other state lies 65 meV per Fe higher. The list leaves out the state without moments, which lies at +1340.", "Band gap (rVV10): none, so it is a metal. The density of states at the Fermi level, averaged over about 0.1 eV, is 0.73 per eV per atom. Its spin polarisation is 57%, in favour of the minority spin."]}, "run_times": {"this_calculation": ["VASP, rVV10 single point, 12 runs: from 23 s (4 atoms, 5×5×5 k-mesh, spin-polarised, light settings) to 10 min (8 atoms, 384 k-points, spin-polarised) on 16 vCPUs, summing to 32 min.", "VASP, rVV10 single point (16 atoms, 128 k-points, spin-polarised, light settings): 4.4 min on 32 vCPUs (AMD EPYC).", "The learned potential PET-OMat, finite-difference Hessian to precondition DFT's relaxation, 3 runs: from 9 s to 10 s (both of those: 4 atoms) on 4 vCPUs (AMD EPYC), summing to 28 s.", "VASP, rVV10 relaxation, 4 runs (spin-polarised, 3 steps): from 2.2 min (4 atoms, 500 k-points) to 27 min (8 atoms, 192 k-points) on 16 vCPUs, summing to 38 min.", "VASP, rVV10 single point with band energies (4 atoms, 2,048 k-points, bands at 85 k-points, spin-polarised): 1.7 min on 16 vCPUs (AMD EPYC).", "Together these used 22 vCPU-hours."]}}